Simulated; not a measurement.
{"formula": "Ti3RhN", "space_group": "Pm-3m", "property": "Bader charges", "method": {"name": "r²SCAN, with Bader's analysis of the density", "program": "our DFT code", "known_error": "In our tests on over 100 crystals, our DFT code's and VASP's mean charges of an element differed by 0.01 e in the median, and by about 0.3 e at most, in perchlorates, where our DFT code's match a calculation with all the electrons."}, "notes": ["A Bader charge is not an oxidation state: in a salt it's usually smaller, and in an alloy it also counts how the atoms share the space.", "Our own script averages the atoms' charges, and gives any maximum of the density on a bond between two like atoms of a non-metal or metalloid to those atoms.", "Electrons between the atoms, as in an electride, count as an atom's unless the density has a maximum there."], "caution": "The crystal's structure or ground state is in some doubt; see the notes after the results.", "structure": {"cell": {"a": 4.072}, "sites": [["Ti", "3c", 0, 0.5, 0.5], ["Rh", "1a", 0, 0, 0], ["N", "1b", 0.5, 0.5, 0.5]], "relaxed_in": "r²SCAN", "starting_structure": "a calculated one from the Alexandria database"}, "values": {"mean_charges_e": {"Ti": 1.44, "Rh": -2.33, "N": -2.0}, "mean_basin_volumes_Å3": {"Ti": 10.0, "Rh": 26.7, "N": 10.9}}, "ground_state": {"method": "r²SCAN", "program": "our DFT code", "energy_above_hull_meV_per_atom": 79, "magnetic_order": "none"}, "notes_on_the_results": {"notes": ["The remaining notes are on the crystal's structure and ground state.", "The crystal lies 79 meV per atom above another structure of this formula, one from Alexandria in space group Cmcm."]}, "run_times": {"this_property": ["Our DFT code, r²SCAN single point with Bader charges (5 atoms, 1,372 k-points): 9 s on 4 vCPUs (Intel Xeon)."]}}